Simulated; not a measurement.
{"formula": "Yb4Ni2C5", "space_group": "Pmm2", "property": "magnetic ground state among collinear orders", "method": {"name": "r²SCAN", "program": "dft", "known_error": "On compounds of Ce, Yb and the actinides in our tests, it told rightly whether a magnet has a net moment or is an antiferromagnet in 29 of 41, and gave moments to 30 of 43 that have no magnetic order."}, "notes": ["The moments are spins alone, and a site's is that within a sphere whose radius is about 0.4 of its atom's shortest bond.", "A label such as Yb1 counts that element's sites, in the structure's order.", "r²SCAN binds trivalent Yb too weakly, by about 0.6 eV for each Yb atom beyond its usual error, and divalent YbCl₂ by 0.4, in our tests against measurement. It also puts Yb's filled 4f levels too high, which narrows the gap of a compound of divalent Yb or closes it.", "r²SCAN can give a metal moments that are too large, or that the real one lacks, and can choose the wrong order."], "caution": "Some of these results are doubtful; see the notes after them.", "values": {"magnetic_order": "antiferromagnetic", "kind_of_order_is_decided_in_this_method": true, "net_moment_μB_per_formula_unit": 0.0, "site_moments_μB": {"Yb1": [0.53, -0.53], "Yb2": [0.58, -0.58], "Yb3": [0.47, -0.47]}, "list_of_orders": [{"order": "the ground state's order (spins opposed in half of the Yb2–Yb3 pairs at 3.48 Å, all of the Yb1–Yb1 pairs at 3.56 Å, none at 3.66 Å and half of the Yb1–Yb2 pairs at 6.12 Å)", "energy_meV_per_magnetic_atom": -13.0}, {"order": "spins opposed in half of the Yb2–Yb3 pairs at 3.48 Å, none of the Yb1–Yb1 pairs at 3.56 Å, none at 3.66 Å and none of the Yb1–Yb2 pairs at 6.12 Å", "energy_meV_per_magnetic_atom": -5.9}, {"order": "spins opposed in half of the Yb2–Yb3 pairs at 3.48 Å, all of the Yb1–Yb1 pairs at 3.56 Å, all at 3.66 Å and half of the Yb1–Yb2 pairs at 6.12 Å", "energy_meV_per_magnetic_atom": -5.4}, {"order": "spins opposed in all of the Yb2–Yb3 pairs at 3.48 Å, none of the Yb1–Yb1 pairs at 3.56 Å, none at 3.66 Å and all of the Yb1–Yb2 pairs at 6.12 Å", "energy_meV_per_magnetic_atom": -3.0}, {"order": "parallel spins", "energy_meV_per_magnetic_atom": 0}]}, "structure": {"cell": {"a": 3.558, "b": 11.627, "c": 3.663}, "sites": [["Yb", "1a", 0, 0, 0], ["Yb", "1d", 0.5, 0.5, 0.2116], ["Yb", "2g", 0, 0.2967, 0.7091], ["Ni", "2h", 0.5, 0.1142, 0.5158], ["C", "1b", 0, 0.5, 0.7165], ["C", "2h", 0.5, 0.1653, 1.0156], ["C", "2h", 0.5, 0.2639, 0.216]], "relaxed_in": "r²SCAN", "starting_structure": "a calculated one from the Materials Project"}, "ground_state": {"method": "r²SCAN", "program": "dft", "energy_above_hull_meV_per_atom": 51}, "notes_on_the_results": {"notes": ["By their coarse meshes of k-points, the list's energies can be several meV off.", "Spins are opposed in half of the Yb2–Yb3 pairs at 3.48 Å and in all of the Yb1–Yb1 pairs at 3.56 Å. The spins form (110) layers 1.0 to 1.4 Å apart, three up and three down.", "This is the lowest state found from 19 collinear starts. The list's distances and energies, per Yb, are from rougher runs with fewer k-points, on the structure relaxed from parallel spins. With the two compared states relaxed and with the full k-points, this state lies 8.9 meV per Yb below parallel spins. The list leaves out further states, from −5.1 up.", "Its bands and formation energy have no values with spin–orbit coupling, since the run with it ended with other moments than the run without, which may or may not be the coupling's doing.", "The sizes of their spin moments in μB with the coupling, and in brackets without it, are: Yb 0.36 (0.47 to 0.58)."]}}